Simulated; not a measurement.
{"title": "Selective deposition: binding and first reactions of TiBr₄ [titanium tetrabromide] on methylated amorphous SiO₂ (a model of SiOCH), with 2.8 Si–CH₃ and 1.4 OH per nm²", "notation": "A star marks what is bound to the surface.", "series": [{"series": "Selective deposition: TiBr₄ [titanium tetrabromide] on each surface", "what_changes": "the surface"}, {"series": "Selective deposition: each precursor on methylated amorphous SiO₂ (a model of SiOCH), with 2.8 Si–CH₃ and 1.4 OH per nm²", "what_changes": "the precursor"}], "method": {"slab": "The slab was cut from a glass that the learned potential PET-MAD-S 1.6 quenched from the melt, and that r²SCAN+rVV10 relaxed to zero stress. Its lower part is held, and the cut bonds there are capped with H or OH. That potential chose which silanols to condense, and CH₃ then took the place of four of the six OH that were left. One OH lies in the open, and the other is sheltered, on a Si that also bears a CH₃. r²SCAN+rVV10 relaxed that, and found none of a learned potential's annealed forms lower. For this record DFT relaxed all but the 34 held atoms of the slab's 109 (Si₂₉C₄H₂₀O₅₆), in a periodic cell of 12.05 by 12.04 Å at 91° (1.45 nm²) that is 30 Å high.", "dft": "Plane-wave PAW DFT, with a cutoff of 540 eV (around which the plane waves fade out), the Γ point alone, Gaussian smearing of 0.01 eV and a dipole correction. Each gas is one molecule in a box, at the same cutoff. Structures were converged on r²SCAN+rVV10's own forces, to 0.03 eV/Å unless a doubt says otherwise, by our optimiser, in which a learned potential only chooses the next point. Each energy is then a single point with a search for lower electronic states, magnetic ones included. The values in HSE06-D3(BJ), optB88-vdW, rev-vdW-DF2 and ωB97M-V are such single points on r²SCAN+rVV10's structures, and not those methods' own minima or saddles.", "search_for_poses": "Poses of the whole molecule were proposed by the learned potential PET-MAD-S 1.6.0 and another learned potential, from 208 starts and by brief heating. DFT relaxed 6 of the lowest. The bound state is the lowest that stayed whole, of those and of the reactions' own starts, and a lower one may exist.", "search_for_reactions": "The sorts of reaction were chosen by rule, from the molecule's groups and the face's sites. Each was searched with the potential PET-MAD (PET-MAD-S 1.6, learned from r²SCAN without spin), with D3(BJ) added, from many docked starts at a few sites of each kind and from the lowest poses, by climbing from half-made bonds and by driving them. A second search with a learned potential proposed further paths. DFT followed the likeliest paths of the likeliest sorts, going by their tops and by how firmly their products are held. A product is its own path's, and a lower one may lie at another site. A saddle has a negative curvature in DFT, and was followed down on both sides. No barrier was searched for between the gas, the bound state and a path's own start. A lower path, or another reaction altogether, may exist.", "warnings": "The optimiser's points go through the program's interface for dynamics, which can warn of a trajectory's energy whenever the search jumps to an unrelated structure. A real change of electronic state at a given structure shows against its single point, and is then listed as a doubt.", "states": "All of these are r²SCAN+rVV10's, unless a key names another method. An atom's number is its place in the cell, and a bonded neighbour is any atom within about 1.3 times the sum of the covalent radii, which at a saddle can be a mere contact. Energies count from the surface before the step, with any arriving gas far away. An imaginary wavenumber is from DFT's curvature along a direction that the optimiser's model gave, so its size is a lower limit. A slab's gap and edges are those of the whole thin slab at its k-points, surface states and underside included, so they aren't the material's own. Where a molecule has no bound empty level, its LUMO is a state of its box. The dipole is the whole cell's, and is positive where its positive end is on top. Lists of vibrations hold the other atoms still, and so can give a smaller imaginary one. Positions are those of the molecule and the atoms that hold it, with the vacuum along +z."}, "known_errors": ["This method's transition states missed our check against measurements: r²SCAN+rVV10 put 18 of 19, mostly of small molecules on silicon and metals, lower against the gas than experiments do, and was off by 0.38 eV on average (76% of their mean size, or 3.7 decades in a rate at 250 °C), and rev-vdW-DF2 by 0.30 eV (59%). A second check judged r²SCAN+rVV10's mean errors by pass marks that we fixed beforehand. Its measurements are mostly of small molecules, and its desorptions mostly of weakly bound ones, near 200 K. The 55 free-energy barriers to desorption from metals were 22% off, mostly too high, which passes, but is no better than guessing one value for all (rev-vdW-DF2 was 30% off, mostly too low, and misses). Without Au and Ag r²SCAN+rVV10's error is 32%, which would miss. The 31 on bare oxides and graphite were 18% off, which passes (rev-vdW-DF2 was 29% off, and misses). The 20 prefactors of desorption were 1.5 decades off, mostly too high, which only just passes, but is no better than guessing one value for all. The 16 free-energy barriers to a first reaction on metals were 26% off, mostly too low, which misses (rev-vdW-DF2 was 26% off, mostly too low, and misses). The 14 free-energy barriers to a layer's decomposition on metals were 51% off, mostly too high, which misses, and is no better than guessing one value for all (rev-vdW-DF2 was 50% off, and misses). The worst was four times too high, in a perfect layer that left its fragments no free site, and 3 more layers gave no value. The 10 chances that a precursor reacts at a collision were 4.2 decades off, too high in 8, which misses, and is no better than guessing one value for all (rev-vdW-DF2 was 4.0 decades off, too high in 8, and misses). About half of those references are our estimates from the dose that saturates a face, whereas the calculation is for its best site. The 12 chances that H₂ or CH₄ reacts at a collision with a metal were 1.6 decades off, too high in 12, which passes (rev-vdW-DF2 was 1.0 decades off, too high in 10, and passes). The 43 full layers' densities were 27% off, which misses. On metals the outcome was right for 42 of 43 molecules that react on heating, and 18 of 27 that leave whole, which misses. Another 5 of its slowest cases hadn't ended. No rate was checked for a precursor of Mo, Ru or Hf, on a native oxide, or for any precursor on a layer.", "In r²SCAN+rVV10, 39 bound states moved by 0.02 eV on average (1% of the binding), and by 0.2 eV at most. The tops of 34 fastest reactions moved by 0.11 eV (11% of the barrier): four were lower by 0.1 to 0.5 eV, and three were higher, the worst by 0.8 and 1.2 eV. Once a slower reaction's top fell by 0.5 eV, which made it the fastest. Both searches share their potentials and their rules for sites, so they can miss the same path.", "Outside the rates, energies are electronic ones, extrapolated to no smearing, with no zero-point, thermal or entropy terms and no spin–orbit coupling. They hold for this slab and coverage, and the slab's size wasn't varied for this case.", "The face is one ideal slab, without steps, defects or impurities other than any that its description names, and it carries one such molecule in each cell.", "These are calculated steps on ideal slabs, and no forecast of whether or where a film grows, even where the methods agree. A rule that we built on such steps called 22 of 50 published cases of selective deposition rightly (44%), where always saying “no selectivity” gets 25.", "The SiOCH slab may not be in its lowest form. "], "doubts": ["This is one patch of 1.5 nm² of one glass, whose sites differ from each other and from other patches'. It has strained small rings, and hollows about 5 Å deep. Its methyls are all on top, where a real low-k film also has them inside, and often pores."], "binding": {"value": {"quantity": "adsorption energy, which is negative where it binds. With its sign turned it's the barrier to desorption, if none lies in the way of adsorption", "eV": {"r²SCAN+rVV10": -0.57, "HSE06-D3(BJ)": -0.76, "optB88-vdW": -0.64, "rev-vdW-DF2": -0.42, "ωB97M-V": -0.63}, "agreement": "The slab's 5 methods with dispersion agree on the sign, and span 0.34 eV, or 60% of r²SCAN+rVV10's value."}, "relaxed_poses_above_the_lowest_in_r²SCAN+rVV10_eV": "0.00, 0.01, 0.04, 0.04, 0.04, 0.08. These are the relaxations' own energies, before any search for a lower magnetic state.", "held_by": "1 bond between its Ti and the face's O and 1 hydrogen bond between its Br and the face's H", "shortest_distances_Å": {"its Ti to the face's O": 2.3, "its Br to the face's H": 2.41}, "its_most_stretched_bond": "Ti–Br, by 4%", "states": {"the surface alone": {"bonded_neighbours_Å": {"O106": "H107 0.96, Si71 1.62", "H107": "O106 0.96"}, "bader_charges_e": {"O106": -1.43, "H107": 0.61}, "gap_eV": {"r²SCAN+rVV10": 6.29, "HSE06-D3(BJ)": 7.33}, "band_edges_from_the_vacuum_eV": {"r²SCAN+rVV10": {"highest_filled": -7.73, "lowest_empty": -1.43}, "HSE06-D3(BJ)": {"highest_filled": -8.57, "lowest_empty": -1.24}}, "dipole_e_Å": -0.13}, "the free molecule": {"bonded_neighbours_Å": {"Ti110": "Br112 2.32, Br113 2.32, Br114 2.32, Br111 2.32", "Br111": "Ti110 2.32"}, "bader_charges_e": {"Ti110": 1.87, "Br111": -0.47}, "homo_lumo_gap_eV": {"r²SCAN+rVV10": 3.4, "HSE06-D3(BJ)": 4.3}}, "the bound molecule": {"bonded_neighbours_Å": {"O106": "H107 0.97, Si71 1.66, Ti110 2.30", "H107": "O106 0.97", "Ti110": "O106 2.30, Br114 2.34, Br111 2.34, Br113 2.36, Br112 2.40", "Br111": "Ti110 2.34"}, "bader_charges_e": {"O106": -1.46, "H107": 0.62, "Ti110": 1.93, "Br111": -0.46, "sum over the atoms from the gas": 0.01}, "gap_eV": {"r²SCAN+rVV10": 2.84, "HSE06-D3(BJ)": 3.77}, "dipole_e_Å": -0.46}}, "vibrations": {"method": "r²SCAN+rVV10, harmonic, with imaginary wavenumbers written as negative", "moving_atoms": "HBr4OTi", "zero_point_energy_less_the_reactants_eV": 0.03, "wavenumbers_per_cm": [3641, 1050, 700, 398, 374, 359, 351, 317, 240, 215, 116, 105, 101, 85, 75, 52, 41, 36, 30, 17, 12]}, "positions_Å": "Si71 10.05 12.77 14.49; O106 10.79 13.03 15.95; H107 10.24 13.59 16.52; Ti110 12.57 12.78 17.38; Br111 14.30 12.67 18.96; Br112 11.13 14.21 18.67; Br113 13.80 13.71 15.60; Br114 12.03 10.51 17.27"}, "reactions": [{"sort": "exchange of its Br with the face's O–H", "equation": "O–H* + TiBr₄ → O–TiBr₃* + HBr", "reacting_bonds": {"where_the_path's_search_began": "at an OH bonded to one Si, with that group's own hydrogen", "bonds_to_form": ["H107–Br114", "Ti110–O106"], "bonds_to_break": ["O106–H107"], "bonds_free_to_break_or_stay": ["Ti110–Br114"]}, "outcome": "One saddle was found on the path. The product has a lower form, which a learned potential found and DFT relaxed, and the way to it wasn't calculated.", "values": [{"quantity": "barrier, from the bound molecule to the highest saddle", "eV": {"r²SCAN+rVV10": 0.54, "HSE06-D3(BJ)": 0.56, "optB88-vdW": 0.49, "rev-vdW-DF2": 0.45, "ωB97M-V": 0.67}, "agreement": "The slab's 5 methods with dispersion span 0.22 eV, or 41% of r²SCAN+rVV10's value."}, {"quantity": "energy of the highest saddle, from the reactants apart", "eV": {"r²SCAN+rVV10": -0.03, "HSE06-D3(BJ)": -0.2, "optB88-vdW": -0.16, "rev-vdW-DF2": 0.04, "ωB97M-V": 0.05}, "agreement": "The slab's 5 methods with dispersion disagree on the sign, and span 0.25 eV."}, {"quantity": "reaction energy with all the products on the surface, from the reactants apart", "eV": {"r²SCAN+rVV10": -0.5, "HSE06-D3(BJ)": -0.77, "optB88-vdW": -0.7, "rev-vdW-DF2": -0.46, "ωB97M-V": -0.66}, "agreement": "The slab's 5 methods with dispersion agree on the sign, and span 0.31 eV, or 62% of r²SCAN+rVV10's value."}, {"quantity": "reaction energy with the by-product in the gas, from the reactants apart", "eV": {"r²SCAN+rVV10": -0.19, "HSE06-D3(BJ)": -0.38, "optB88-vdW": -0.3, "rev-vdW-DF2": -0.17, "ωB97M-V": -0.34}, "agreement": "The slab's 5 methods with dispersion agree on the sign, and span 0.21 eV, or 111% of r²SCAN+rVV10's value."}, {"quantity": "the same, with the product in its settled form", "eV": {"r²SCAN+rVV10": -0.29, "HSE06-D3(BJ)": -0.52, "optB88-vdW": -0.43, "rev-vdW-DF2": -0.27, "ωB97M-V": -0.45}, "agreement": "The slab's 5 methods with dispersion agree on the sign, and span 0.25 eV, or 86% of r²SCAN+rVV10's value."}, {"quantity": "desorption energy of the by-product, which includes the surface's relaxation afterwards, with no barrier searched for", "eV": {"r²SCAN+rVV10": 0.31, "HSE06-D3(BJ)": 0.39, "optB88-vdW": 0.4, "rev-vdW-DF2": 0.29, "ωB97M-V": 0.33}, "agreement": "The slab's 5 methods with dispersion agree on the sign, and span 0.11 eV, or 35% of r²SCAN+rVV10's value."}], "states": [{"state": "the path's start", "is": "a minimum", "energy_eV": -0.56, "lengths_Å": {"H107–Br114": 2.56, "Ti110–O106": 2.26, "O106–H107": 0.97, "Ti110–Br114": 2.4}, "bonded_neighbours_Å": {"O106": "H107 0.97, Si71 1.66, Ti110 2.26", "H107": "O106 0.97", "Ti110": "O106 2.26, Br111 2.34, Br113 2.35, Br112 2.36, Br114 2.40", "Br114": "Ti110 2.40"}, "bader_charges_e": {"O106": -1.45, "H107": 0.62, "Ti110": 1.94, "Br114": -0.52, "sum over the atoms from the gas": -0.01}, "gap_eV": {"r²SCAN+rVV10": 2.84, "HSE06-D3(BJ)": 3.76}, "dipole_e_Å": -0.62}, {"state": "the saddle", "is": "a saddle", "energy_eV": -0.03, "lengths_Å": {"H107–Br114": 1.62, "Ti110–O106": 1.9, "O106–H107": 1.28, "Ti110–Br114": 2.97}, "angles_deg": {"O106–H107–Br114": 152, "Ti110–Br114–H107": 51, "H107–O106–Ti110": 91, "Br114–Ti110–O106": 67}, "imaginary_wavenumber_per_cm": 593, "bonded_neighbours_Å": {"O106": "Si71 1.65, Ti110 1.90", "H107": "Br114 1.62", "Ti110": "O106 1.90, Br111 2.32, Br113 2.33, Br112 2.34, Br114 2.97", "Br114": "H107 1.62, Ti110 2.97"}, "bader_charges_e": {"O106": -1.42, "H107": 0.45, "Ti110": 1.98, "Br114": -0.48}, "gap_eV": {"r²SCAN+rVV10": 2.57, "HSE06-D3(BJ)": 3.53}, "dipole_e_Å": -0.35}, {"state": "the path's end", "is": "a minimum", "energy_eV": -0.5, "lengths_Å": {"H107–Br114": 1.42, "Ti110–O106": 1.77, "O106–H107": 3.47, "Ti110–Br114": 4.45}, "bonded_neighbours_Å": {"O106": "Si71 1.64, Ti110 1.77", "H107": "Br114 1.42", "Ti110": "O106 1.77, Br111 2.32, Br112 2.34, Br113 2.34", "Br114": "H107 1.42"}, "bader_charges_e": {"O106": -1.36, "H107": 0.13, "Ti110": 2.0, "Br114": -0.13}, "gap_eV": {"r²SCAN+rVV10": 3.37, "HSE06-D3(BJ)": 4.34}, "dipole_e_Å": -0.31}, {"state": "the surface after the step", "is": "a minimum", "lengths_Å": {"Ti110–O106": 1.77}, "bonded_neighbours_Å": {"O106": "Si71 1.63, Ti110 1.77", "Ti110": "O106 1.77, Br111 2.33, Br113 2.34, Br112 2.34"}, "bader_charges_e": {"O106": -1.37, "Ti110": 2.0}, "gap_eV": {"r²SCAN+rVV10": 3.53, "HSE06-D3(BJ)": 4.43}, "band_edges_from_the_vacuum_eV": {"r²SCAN+rVV10": {"highest_filled": -7.71, "lowest_empty": -4.18}, "HSE06-D3(BJ)": {"highest_filled": -8.2, "lowest_empty": -3.77}}, "dipole_e_Å": -0.33}, {"state": "the leaving gas", "is": "a molecule of HBr", "lengths_Å": {"H107–Br114": 1.42}, "bonded_neighbours_Å": {"H107": "Br114 1.42", "Br114": "H107 1.42"}, "bader_charges_e": {"H107": 0.13, "Br114": -0.13}, "homo_lumo_gap_eV": {"r²SCAN+rVV10": 6.8, "HSE06-D3(BJ)": 7.32}}, {"state": "the settled product", "bonded_neighbours_Å": {"O106": "Si71 1.63, Ti110 1.76", "Ti110": "O106 1.76, Br112 2.33, Br111 2.34, Br113 2.34"}, "bader_charges_e": {"O106": -1.37, "Ti110": 2.0}, "gap_eV": {"r²SCAN+rVV10": 3.52, "HSE06-D3(BJ)": 4.43}, "dipole_e_Å": -0.31}], "vibrations_at_its_top": {"method": "r²SCAN+rVV10, harmonic, with imaginary wavenumbers written as negative", "moving_atoms": "HBr4OTi", "zero_point_energy_less_the_reactants_eV": -0.14, "wavenumbers_per_cm": [1247, 852, 754, 612, 400, 378, 307, 252, 169, 166, 101, 95, 78, 74, 59, 51, 30, 18, 15, 12, -559]}, "positions_Å": {"the saddle": "Si71 10.30 0.70 14.44; O106 11.29 0.91 15.74; H107 12.47 1.35 15.56; Ti110 11.71 0.46 17.54; Br111 13.06 -1.39 17.96; Br112 9.58 -0.38 18.04; Br113 11.95 2.17 19.11; Br114 13.99 1.64 16.06", "the surface after the step": "Si71 10.29 0.69 14.46; O106 11.17 0.84 15.82; Ti110 11.43 0.46 17.53; Br111 12.95 -1.29 17.69; Br112 9.36 -0.20 18.40; Br113 12.22 2.35 18.65"}}], "rates": {"about": "Rates are by transition-state theory, from each named method's energies on r²SCAN+rVV10's structures, with a value for each temperature. The spread is the range of the methods' logarithms. rev-vdW-DF2 and optB88-vdW are close kin, so their agreement shows little. Gases are ideal, with their translation, rigid rotation, symmetry number and spin. Calculated vibrations are r²SCAN+rVV10's harmonic ones, of the whole molecule and of the surface's light atoms that it engages. A small imaginary one counts as real, and any under 50 cm⁻¹ is raised to that. Every site is taken to cover 0.2 nm², to match the calculated one, to ignore its neighbours and to trap each molecule that strikes it while it's empty. Desorption follows from that by detailed balance. “At once” marks a constant over kT/h, about 10¹³ s⁻¹, where this theory fails and no spread is given. A reaction's rate is how fast an unreacted site is converted for good, if that were its only reaction. A product can fall back until its by-product leaves, or until a further step uses it up, which is assumed to take a second. Only the time that a site spends unreacted is counted, so a rate can exceed that step's. The rate includes the wait for a molecule, so it can't exceed the collisions, and methods that all reach that limit may still differ on the barrier. Tunnelling, other conformers and a weakly bound molecule's free gliding are left out, so the spread isn't the whole error. These are single steps on an ideal face, and not rates of growth.", "celsius": [150, 250, 350, 450], "gas_pressure_Pa": 10, "log10_collisions_with_a_site_per_second": [4.1, 4.1, 4.0, 4.0], "the_whole_molecule": {"vibrations": "calculated", "entropy_of_adsorption_J_per_mol_K_at_250_C_and_1_bar": -184, "desorption": {"log10_prefactor_per_second_at_250_C": 17.5, "arrhenius_activation_energy_eV_at_250_C": {"r²SCAN+rVV10": 0.46, "optB88-vdW": 0.54, "HSE06-D3(BJ)": 0.65, "ωB97M-V": 0.52}, "log10_rate_constant_per_second": {"r²SCAN+rVV10": [11.9, 13.0, "at once", "at once"], "rev-vdW-DF2": ["at once", "at once", "at once", "at once"], "optB88-vdW": [11.1, 12.3, "at once", "at once"], "HSE06-D3(BJ)": [9.7, 11.2, 12.2, 12.9], "ωB97M-V": [11.3, 12.5, "at once", "at once"]}}, "log10_share_of_sites_taken_if_it_did_not_react": {"r²SCAN+rVV10": [-7.8, -8.9, -9.7, -10.2], "rev-vdW-DF2": [-9.7, -10.4, -10.9, -11.3], "optB88-vdW": [-6.9, -8.2, -9.1, -9.7], "HSE06-D3(BJ)": [-5.6, -7.1, -8.1, -8.9], "ωB97M-V": [-7.1, -8.4, -9.2, -9.8], "spread": [4.1, 3.3, 2.8, 2.4]}}, "reactions": [{"equation": "O–H* + TiBr₄ → O–TiBr₃* + HBr", "vibrations": "calculated", "over_its_transition_state_from_the_bound_molecule": {"log10_prefactor_per_second_at_250_C": 12.9, "arrhenius_activation_energy_eV_at_250_C": {"r²SCAN+rVV10": 0.39, "rev-vdW-DF2": 0.31, "optB88-vdW": 0.34, "HSE06-D3(BJ)": 0.41, "ωB97M-V": 0.53}, "log10_rate_constant_per_second": {"r²SCAN+rVV10": [8.2, 9.1, 9.7, 10.1], "rev-vdW-DF2": [9.2, 9.9, 10.4, 10.7], "optB88-vdW": [8.8, 9.6, 10.1, 10.5], "HSE06-D3(BJ)": [7.9, 8.9, 9.5, 10.0], "ωB97M-V": [6.6, 7.8, 8.6, 9.2], "spread": [2.6, 2.1, 1.8, 1.5]}}, "log10_reverse_rate_constant_per_second": {"r²SCAN+rVV10": [6.2, 7.1, 7.8, 8.2], "rev-vdW-DF2": [5.9, 6.9, 7.6, 8.1], "optB88-vdW": [5.4, 6.5, 7.2, 7.8], "HSE06-D3(BJ)": [5.1, 6.2, 7.0, 7.6], "ωB97M-V": [3.4, 4.8, 5.8, 6.6], "spread": [2.8, 2.3, 2.0, 1.6]}, "desorption_of_its_by_product": {"log10_prefactor_per_second_at_250_C": 13.9, "arrhenius_activation_energy_eV_at_250_C": {"r²SCAN+rVV10": 0.22, "rev-vdW-DF2": 0.2, "optB88-vdW": 0.31, "HSE06-D3(BJ)": 0.3, "ωB97M-V": 0.24}, "log10_rate_constant_per_second": {"r²SCAN+rVV10": [11.3, 11.8, 12.1, 12.3], "rev-vdW-DF2": [11.5, 12.0, 12.3, 12.5], "optB88-vdW": [10.2, 10.9, 11.4, 11.7], "HSE06-D3(BJ)": [10.3, 11.0, 11.5, 11.8], "ωB97M-V": [11.1, 11.6, 12.0, 12.2], "spread": [1.3, 1.1, 0.9, 0.8]}}, "log10_chance_that_a_colliding_molecule_reacts_before_it_leaves": {"r²SCAN+rVV10": [-3.8, -4.0, -4.0, -4.1], "rev-vdW-DF2": [-4.6, -4.6, -4.6, -4.5], "optB88-vdW": [-2.3, -2.7, -3.0, -3.2], "HSE06-D3(BJ)": [-1.7, -2.3, -2.7, -2.9], "ωB97M-V": [-4.7, -4.7, -4.7, -4.6], "spread": [3.0, 2.4, 2.0, 1.7]}, "log10_rate_per_site_per_second": {"r²SCAN+rVV10": [0.3, 0.1, 0.0, -0.1], "rev-vdW-DF2": [-0.4, -0.5, -0.5, -0.5], "optB88-vdW": [1.9, 1.4, 1.0, 0.8], "HSE06-D3(BJ)": [2.4, 1.8, 1.4, 1.1], "ωB97M-V": [-0.6, -0.6, -0.6, -0.6], "spread": [3.0, 2.4, 2.0, 1.7]}}]}, "run_times": ["placing of the adsorbate's starts, by geometry alone: 3 s on 4 vCPUs (Intel Xeon).", "relaxations with a learned potential, and not DFT, 2 runs (114 atoms): 2 to 37 s each on one shared H100.", "anneals by molecular dynamics, and relaxations with a learned potential, and not DFT, 2 runs (112 to 114 atoms): 28 to 49 s each on one shared H100.", "search for poses with the learned potential PET-MAD-S 1.6.0 and D3 (114 atoms): 1,336 s on 16 vCPUs (Intel Xeon).", "r²SCAN+rVV10 relaxation, with the learned potential PET-MAD choosing the steps, 11 runs (109 to 114 atoms): 37 to 203 s each on 16 vCPUs (AMD EPYC, Intel Xeon).", "r²SCAN+rVV10 single point, with a search for lower electronic states, 9 runs (109 to 114 atoms): 43 to 328 s each on 16 vCPUs (AMD EPYC, Intel Xeon).", "r²SCAN+rVV10 relaxation of a molecule in the DFT code, with the learned potential PET-MAD choosing the steps, 2 runs (2 to 5 atoms): 30 to 40 s each on 8 vCPUs (Intel Xeon).", "r²SCAN+rVV10 single point of a molecule in the DFT code, with a search for lower electronic states, 2 runs (2 to 5 atoms): 31 to 69 s each on 8 vCPUs (Intel Xeon).", "search for the step's paths with the learned potential PET-MAD and D3(BJ) (114 atoms): 3,064 s on 16 vCPUs (AMD EPYC).", "first guesses at the step's saddles with the learned potential PET-MAD and D3(BJ) (114 atoms): 521 s on 16 vCPUs (AMD EPYC).", "searches for saddles and their ends with a learned potential, and not DFT, 3 runs (114 atoms): 30 to 204 s each on one shared H100.", "turning groups about their bonds, with no energies: 3 s on 4 vCPUs (Intel Xeon).", "checks of the proposed structures with the learned potential PET-MAD and D3(BJ) (114 atoms): 281 s on 8 vCPUs (AMD EPYC).", "r²SCAN+rVV10 search for saddles and their ends in the DFT code, with the learned potential PET-MAD choosing the steps (114 atoms): 429 s on 32 vCPUs (AMD EPYC).", "rev-vdW-DF2 single point, with a search for lower electronic states, 3 runs (109 to 114 atoms): 36 to 185 s each on 16 vCPUs (AMD EPYC, Intel Xeon).", "optB88-vdW single point, with a search for lower electronic states, 3 runs (109 to 114 atoms): 33 to 51 s each on 16 vCPUs (AMD EPYC, Intel Xeon).", "HSE06-D3(BJ) single point, with a search for lower electronic states, 2 runs (112 to 114 atoms): 169 to 197 s each on 16 vCPUs (AMD EPYC).", "ωB97M-V single point, with a search for lower electronic states, 2 runs (112 to 114 atoms): 584 to 1,481 s each on 16 vCPUs (AMD EPYC, Intel Xeon).", "rev-vdW-DF2 single point of a molecule in the DFT code, with a search for lower electronic states, 2 runs (2 to 5 atoms): 29 to 45 s each on 8 vCPUs (Intel Xeon).", "optB88-vdW single point of a molecule in the DFT code, with a search for lower electronic states, 2 runs (2 to 5 atoms): 29 to 45 s each on 8 vCPUs (Intel Xeon).", "HSE06-D3(BJ) single point of a molecule in the DFT code, with a search for lower electronic states (5 atoms): 22 s on 16 vCPUs (AMD EPYC).", "ωB97M-V single point of a molecule in the DFT code, with a search for lower electronic states (5 atoms): 31 s on 16 vCPUs (AMD EPYC).", "HSE06-D3(BJ) single point of a molecule in the DFT code, with a search for lower electronic states (2 atoms): 31 s on 8 vCPUs (Intel Xeon).", "ωB97M-V single point of a molecule in the DFT code, with a search for lower electronic states (2 atoms): 83 s on 8 vCPUs (Intel Xeon).", "HSE06-D3(BJ) single point, with a search for lower electronic states (109 atoms): 15 s on one H200.", "ωB97M-V single point, with a search for lower electronic states (109 atoms): 31 s on one H200.", "rev-vdW-DF2 single points on 4 structures in the DFT code, with a search for lower electronic states (114 atoms): 138 s on 16 vCPUs (AMD EPYC).", "optB88-vdW single points on 4 structures in the DFT code, with a search for lower electronic states (114 atoms): 193 s on 16 vCPUs (AMD EPYC).", "HSE06-D3(BJ) single points on 4 structures in the DFT code, with a search for lower electronic states (114 atoms): 2,124 s on 16 vCPUs (Intel Xeon).", "ωB97M-V single points on 4 structures in the DFT code, with a search for lower electronic states (114 atoms): 2,357 s on 16 vCPUs (AMD EPYC).", "r²SCAN+rVV10 force constants by finite differences in the DFT code, 5 runs (109 to 114 atoms): 136 to 1,625 s each on 16 vCPUs (AMD EPYC, Intel Xeon).", "r²SCAN+rVV10 force constants by finite differences in the DFT code, 2 runs (2 to 5 atoms): 168 to 434 s each on 8 vCPUs (Intel Xeon)."]}